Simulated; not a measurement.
{"formula": "LaWN3", "space_group": "R3m", "property": "band gap", "method": {"name": "HSE06, without phonons or spin–orbit coupling, but for the values that name the coupling", "program": "dft", "known_error": "In our tests on 150 semiconductors to which it gave 1 to 4 eV, HSE06 missed the measured gap by 0.3 eV on average, and was up to about 1 eV too narrow in ionic ones."}, "notes": ["HSE06's band edges were sought on its k-mesh, at points where the ground state's bands lie at or near their edges, and where its own levels pointed to a narrower gap. So a place that symmetry doesn't fix is usually taken from those bands, and is only rough.", "The change that spin–orbit coupling makes to the gap is from HSE06 made self-consistent with it.", "In our tests on 16 gaps under 4 eV, HSE06 with the coupling was 0.2 eV narrower than measured on average, and it can be 1 eV narrower in an ionic crystal.", "Coordinates of k are in the reciprocal axes of the conventional cell."], "caution": "The crystal's structure or ground state is in some doubt; see the notes after the results.", "values": {"band_gap_eV": 1.48, "gap_type": "indirect", "valence_top_at": "zone-boundary point k = (0, 0, 1.5)", "conduction_bottom_at": "near k = (0.2, 0, 0.06)", "least_direct_gap_eV": 2.72, "least_direct_gap_at": "near k = (0, 0.23, 0.04)", "band_gap_with_spin_orbit_eV": 1.36, "least_direct_gap_with_spin_orbit_eV": 2.51}, "measured": ["Measured on LaWN3 (R3c): band gap 1.2 eV (powder).", "Measured on LaWN3 (R3c): smallest direct gap 2.2 eV (powder)."], "structure": {"cell": {"a": 5.669, "c": 7.03}, "sites": [["La", "3a", 0, 0, 0], ["W", "3a", 0, 0, 0.4986], ["N", "9b", 0.1644, 0.8356, 0.2882]], "relaxed_in": "r²SCAN", "starting_structure": "a calculated one from the Materials Project"}, "ground_state": {"method": "r²SCAN", "program": "dft", "energy_above_hull_meV_per_atom": 17, "band_gap_eV": 1.01, "band_gap_with_spin_orbit_eV": 0.9, "magnetic_order": "none"}, "notes_on_the_results": {"notes": ["The remaining notes are on the crystal's structure and ground state.", "The crystal lies 17 meV per atom above another structure of this formula, one from the Materials Project in space group R3c."]}, "run_times": {"this_property": ["HSE06 single point with band energies, 2 runs (5 atoms): 8 s (54 k-points, bands at 3 k-points) and 16 s (256 k-points, bands at 2 k-points) on 16 vCPUs (AMD EPYC).", "HSE06+SOC single point with band energies (5 atoms, 54 k-points, bands at 3 k-points): 36 s on 16 vCPUs (AMD EPYC).", "Together these used 16 vCPU-minutes."]}}